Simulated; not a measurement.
{"formula": "K2BiSbS4", "space_group": "P2/m", "property": "band gap", "method": {"name": "HSE06, without phonons or spin–orbit coupling, but for the values that name the coupling", "program": "dft", "known_error": "In our tests on 56 compounds of Tl, Pb or Bi, HSE06 without spin–orbit coupling missed the measured gap by 0.5 eV on average, and was usually too wide."}, "notes": ["HSE06's band edges were sought on its k-mesh, at points where the ground state's bands lie at or near their edges, and where its own levels pointed to a narrower gap. So a place that symmetry doesn't fix is usually taken from those bands, and is only rough.", "The change that spin–orbit coupling makes to the gap is from HSE06 made self-consistent with it.", "In our tests on 16 gaps under 4 eV, HSE06 with the coupling was 0.2 eV narrower than measured on average, and it can be 1 eV narrower in an ionic crystal.", "Coordinates of k are in the reciprocal axes of the conventional cell."], "structure": {"cell": {"a": 7.036, "b": 4.063, "c": 7.709, "beta": 107.74}, "sites": [["K", "1a", 0, 0, 0], ["K", "1e", 0.5, 0.5, 0], ["Bi", "1f", 0, 0.5, 0.5], ["Sb", "1g", 0.5, 0, 0.5], ["S", "2m", 0.2429, 0, 0.7129], ["S", "2n", 0.2683, 0.5, 0.2897]], "relaxed_in": "r²SCAN+rVV10", "starting_structure": "a calculated one from the Alexandria database"}, "values": {"band_gap_eV": 1.63, "gap_type": "indirect", "valence_top_at": "near k = (0.46, 0.18, −0.41)", "conduction_bottom_at": "zone-boundary point k = (0, 0, 0.5)", "least_direct_gap_eV": 2.07, "least_direct_gap_at": "zone-boundary point k = (0, 0, 0.5)", "band_gap_with_spin_orbit_eV": 1.33, "least_direct_gap_with_spin_orbit_eV": 1.76}, "ground_state": {"method": "r²SCAN+rVV10", "program": "dft", "energy_above_hull_meV_per_atom": 33, "band_gap_eV": 1.28, "band_gap_with_spin_orbit_eV": 0.99, "magnetic_order": "none"}, "run_times": {"this_property": ["HSE06 single point with band energies, 2 runs (8 atoms): 12 s (16 k-points, bands at 1 k-point) and 20 s (72 k-points, bands at 7 k-points) on 16 vCPUs (Intel Xeon).", "HSE06+SOC single point with band energies (8 atoms, 16 k-points, bands at 1 k-point): 39 s on 16 vCPUs (Intel Xeon).", "Together these used 19 vCPU-minutes."]}}